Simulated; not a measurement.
{"formula": "Zr5Ni4Al", "space_group": "P4/m", "property": "surface energy and work function", "of": {"face": "(1 0 0)", "termination": "half a plane of Zr, with Ni at 0.88 Å beneath it as cut"}, "method": {"name": "r²SCAN on a slab", "program": "dft", "known_error": "In our r²SCAN tests, work functions were 0.2 eV too low on average and up to 0.7 (37 faces of 16 crystals), and five elements' mean surface energies within 21% of measurement; compounds' are untested."}, "notes": ["The slab has no spin, so any moment that Ni would take up at the face is left out.", "The surface stress is rough: in our test on one face of a metal, it went from 0.8 to 1.9 N/m with the mesh and the thickness.", "The cut leaves half of one plane on each side, and a face that ends in a whole plane can have very different values.", "The cut breaks 25.3 Zr–Ni (2.77 to 2.78 Å), 21.1 Zr–Zr (3.31 to 3.42 Å) and 4.2 Ni–Ni (2.58 Å) bonds per nm², for the two new faces together.", "The slab is bare and stoichiometric. A learned potential (PET-OMat) chose its cut and starting positions, from which r²SCAN relaxed it. A reconstruction may have been missed, and no other thickness was tried."], "caution": "The crystal's structure or ground state is in some doubt; see the notes after the results.", "structure": {"cell": {"a": 7.166, "c": 3.311}, "sites": [["Zr", "1a", 0, 0, 0], ["Zr", "4k", 0.1878, 0.3525, 0.5], ["Ni", "4j", 0.1224, 0.632, 0], ["Al", "1c", 0.5, 0.5, 0]], "relaxed_in": "r²SCAN", "starting_structure": "a calculated one from the Materials Project", "slab": {"atoms": 40, "thickness_A": 14.3, "surface_cell": {"a": 3.31, "b": 14.33, "gamma": 90.0}}}, "values": {"surface_energy_J_per_m2": 2.13, "work_function_eV": 3.93, "tensile_surface_stress_averaged_over_directions_N_per_m": 1.6, "outer_atoms_move_out_from_slab_middle_A": {"Zr": -0.3}}, "ground_state": {"method": "r²SCAN", "program": "dft", "energy_above_hull_meV_per_atom": 15, "magnetic_order": "none"}, "notes_on_the_results": {"notes": ["Another cut of this face gives 2.13 J/m², as the mean of its two sides.", "The remaining notes are on the crystal's structure and ground state.", "Learned potentials relaxed some other structures of this formula and put them higher, and DFT didn't calculate them, so one may still be lower."]}, "run_times": {"this_property": ["The learned potential PET-OMat, first guess at the structure, which DFT may not use (10 atoms): 8 s on 4 vCPUs (Intel Xeon).", "The learned potential PET-OMat, screening and relaxations of candidate slabs, 3 runs (at most 112 atoms): from 44 s (1 face) to 5.0 min (12 faces) on 16 vCPUs (AMD EPYC), summing to 6.7 min.", "r²SCAN relaxation in a fixed cell, 5 runs (cell with vacuum): from 61 s (20 atoms, 66 k-points, 5 steps) to 9.8 min (60 atoms, 22 k-points, 7 steps) on 16 vCPUs (AMD EPYC), summing to 16 min.", "r²SCAN single point, 10 runs: from 24 s (10 atoms, 1,326 k-points) to 3.5 min (50 atoms, 48 k-points, cell with vacuum) on 16 vCPUs, summing to 13 min.", "Together these used 9.6 vCPU-hours.", "These runs were for 5 cuts of its faces together."]}}